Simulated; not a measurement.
{"formula": "Mg2Al2Se4S", "space_group": "P-3m1", "property": "phonon spectrum", "method": {"name": "harmonic phonons by finite displacements in r²SCAN+rVV10", "program": "The DFT code for the forces and phonopy 4.13 for the interpolation, with our own scripts for the force constants and sums", "known_error": "In our tests of r²SCAN on insulators without moments, the highest optical frequency at Γ, without any longitudinal shift, was typically 1.3% from the measured one (91 crystals) and the entropy at 298 K 1.2% (62), with nine in ten within about 6 and 4%, but one soft polar mode was 30% too low."}, "notes": ["The force constants are from frozen waves at 4 distinct wavevectors, on a superlattice that is at least 7 Å across.", "The LO–TO splitting is from Born charges and ε∞ found by perturbation theory with r²SCAN.", "The optical frequencies at Γ are without the shift of the longitudinal modes.", "The sums over the modes are given whether or not the crystal survives to each temperature, and leave out anharmonicity and thermal expansion.", "An instability between the calculated wavevectors could be missed, as could a weak one to a uniform strain.", "The Debye temperature is that of a Debye spectrum with the same mean frequency, and can lie far from the usual one, which rests on the sound waves.", "The dispersion's lines are in the reciprocal axes of the conventional cell, and run from Γ up to the wave that doubles the primitive cell. A point with * is interpolated, which is least sure for the lowest branches, and can make a real mode imaginary. At ζ = 0 the longitudinal modes have their shift for that direction. On a superlattice under 10 Å across, a low mode with * can be off by half or more, as one was in our test of HfVGe.", "The remaining notes are on the crystal's structure and ground state.", "The gap in r²SCAN+rVV10 is typically 20 to 30% too narrow, by our tests."], "caution": "Some of these results are doubtful; see the notes after them.", "structure": {"cell": {"a": 3.83, "c": 15.908}, "sites": [["Mg", "2d", "1/3", "2/3", 0.0931], ["Al", "2d", "1/3", "2/3", 0.673], ["Se", "2d", "1/3", "2/3", 0.3944], ["Se", "2d", "1/3", "2/3", 0.8165], ["S", "1a", 0, 0, 0]], "relaxed_in": "r²SCAN+rVV10", "starting_structure": "a calculated one, made by putting other elements into a structure from the Materials Project or the Crystallography Open Database and relaxing it with the learned potential PET-OMat"}, "values": {"has_imaginary_modes": false, "highest_frequency_cm-1": 488, "optical_frequencies_at_gamma_cm-1": [37, 37, 48, 48, 68, 68, 75, 133, 133, 155, 193, 227, 227, 229, 229, 235, 292, 292, 292, 292, 314, 338, 469, 487], "highest_longitudinal_frequency_at_gamma_cm-1": 488, "frequencies_at_zone_boundary_cm-1": {"A": [14, 14, 29, 31, 31, 50, 50, 66, 68, 68, 133, 133, 159, 192, 227, 227, 229, 229, 235, 292, 292, 292, 292, 338, 358, 487, 488], "L": [74, 79, 88, 100, 101, 103, 108, 116, 133, 135, 168, 194, 205, 213, 221, 222, 232, 236, 258, 266, 275, 277, 313, 350, 361, 422, 427], "M": [74, 79, 86, 101, 102, 102, 110, 116, 133, 134, 168, 193, 206, 213, 221, 222, 232, 236, 258, 266, 276, 276, 313, 355, 356, 425, 425]}, "dispersion_cm-1": {"(ζ, 0, 0)": {"ζ = 0": [0, 0, 0, 37, 37, 48, 48, 68, 68, 75, 133, 136, 155, 193, 227, 229, 229, 235, 252, 292, 292, 292, 314, 338, 363, 469, 487], "ζ = 1/4*": [56, 58, 64, 69, 79, 82, 87, 109, 122, 130, 152, 170, 174, 211, 217, 223, 238, 249, 262, 271, 283, 285, 317, 343, 356, 444, 449], "ζ = 1/2": [74, 79, 86, 101, 102, 102, 110, 116, 133, 134, 168, 193, 206, 213, 221, 222, 232, 236, 258, 266, 276, 276, 313, 355, 356, 425, 425]}, "(ζ, ζ, 0)": {"ζ = 0": [0, 0, 0, 37, 37, 48, 48, 68, 68, 75, 133, 136, 155, 193, 227, 229, 229, 235, 252, 292, 292, 292, 314, 338, 363, 469, 487], "ζ = 1/3*": [85, 85, 93, 93, 106, 118, 118, 122, 159, 161, 190, 190, 205, 209, 209, 227, 227, 251, 265, 265, 279, 318, 320, 320, 321, 414, 414], "ζ = 1/2": [74, 79, 86, 101, 102, 102, 110, 116, 133, 134, 168, 193, 206, 213, 221, 222, 232, 236, 258, 266, 276, 276, 313, 355, 356, 425, 425]}, "(0, 0, ζ)": {"ζ = 0": [0, 0, 0, 37, 37, 48, 48, 68, 68, 75, 133, 133, 156, 193, 227, 227, 229, 229, 235, 292, 292, 292, 292, 338, 358, 487, 488], "ζ = 1/4*": [9, 9, 19, 34, 34, 49, 49, 68, 68, 71, 133, 133, 157, 192, 227, 227, 229, 229, 235, 292, 292, 292, 292, 338, 358, 487, 488], "ζ = 1/2": [14, 14, 29, 31, 31, 50, 50, 66, 68, 68, 133, 133, 159, 192, 227, 227, 229, 229, 235, 292, 292, 292, 292, 338, 358, 487, 488]}}, "density_of_states": {"bin_width_cm-1": 25, "percent_of_modes": [0, 1, 7, 13, 10, 6, 4, 6, 9, 10, 6, 8, 4, 4, 3, 0, 3, 3, 1, 0]}, "mean_frequency_cm-1": 207, "mean_frequency_by_element_cm-1": {"Mg": 226, "Al": 311, "Se": 146, "S": 206}, "debye_temperature_of_the_mean_frequency_K": 397, "widest_gap_cm-1": 51, "branch_groups": [{"branches": 25, "range_cm-1": [0, 363], "kinetic_energy_percent": {"Se": 47, "Mg": 24, "Al": 17, "S": 12}}, {"branches": 2, "range_cm-1": [414, 488], "kinetic_energy_percent": {"Al": 82, "Se": 17}}], "zero_point_energy_meV_per_atom": 38.5, "vibrational_free_energy_meV_per_atom": {"50 K": 38, "100 K": 35, "200 K": 18, "298 K": -8, "600 K": -131, "1000 K": -353}, "vibrational_entropy_J_per_K_mol_atoms": {"50 K": 3.1, "100 K": 9.7, "200 K": 21.5, "298 K": 30.1, "600 K": 46.7, "1000 K": 59.2}, "isochoric_heat_capacity_J_per_K_mol_atoms": {"50 K": 6.0, "100 K": 13.4, "200 K": 20.3, "298 K": 22.6, "600 K": 24.3, "1000 K": 24.7}, "isochoric_specific_heat_at_298_K_J_per_g_K": 0.451, "mean_on_site_force_constant_N_per_m": {"Mg": 80, "Al": 174, "Se": 132, "S": 85}, "rms_displacement_along_one_axis_at_298_K_Å": {"Mg": 0.116, "Al": 0.103, "Se": 0.104, "S": 0.098}, "rms_displacement_along_one_axis_at_0_K_Å": {"Mg": 0.061, "Al": 0.053, "Se": 0.044, "S": 0.053}, "rms_displacement_by_axis_at_298_K_Å": {"Mg": {"c": 0.118, "perpendicular to c": 0.114}, "Al": {"c": 0.107, "perpendicular to c": 0.1}, "Se": {"c": 0.106, "perpendicular to c": 0.103}, "S": {"c": 0.098, "perpendicular to c": 0.098}}}, "ground_state": {"method": "r²SCAN+rVV10", "program": "dft", "energy_above_hull_meV_per_atom": 29, "magnetic_order": "none"}, "notes_on_the_results": {"notes": ["The zone's boundary is listed only where a wave doubles the cell. The softest mode there has 69% of its kinetic energy on Se and 13% on Mg, and moves the atoms mostly perpendicular to c.", "The displacements are rough, since they rest on long waves that slide layers, chains or molecules past one another."]}, "run_times": {"this_property": ["r²SCAN+rVV10 single point (9 atoms, 128 k-points): 11 s on 4 vCPUs (AMD EPYC).", "r²SCAN+rVV10 single point, 35 runs: from 7 s (9 atoms, 128 k-points) to 21 s (18 atoms, 64 k-points) on 16 vCPUs (AMD EPYC), summing to 8.2 min.", "r²SCAN DFPT permittivity and Born charges with their ground state (9 atoms, 98 k-points, further k-points of its own for the field's response): 25 s on 16 vCPUs (AMD EPYC).", "phonopy, phonon spectrum and thermal properties from given force constants (9 atoms): 3 s on 4 vCPUs (AMD EPYC).", "phonopy, phonon density of states from given force constants (9 atoms): 2 s on 4 vCPUs (AMD EPYC).", "phonopy, phonon dispersion from given force constants (9 atoms): 2 s on 4 vCPUs (AMD EPYC).", "Together these used 2.3 vCPU-hours."]}}